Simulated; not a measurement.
{"formula": "In7AlSb8", "space_group": "F-43m", "property": "Bader charges", "method": {"name": "r²SCAN+rVV10, with Bader's analysis of the density", "program": "our DFT code", "known_error": "In our tests on over 100 crystals, our DFT code's and VASP's mean charges of an element differed by 0.01 e in the median, and by about 0.3 e at most, in perchlorates, where our DFT code's match a calculation with all the electrons."}, "notes": ["Sites are numbered by element in the order of the structure's list, and are given only where an element's atoms differ by 0.05 e or more.", "A Bader charge is not an oxidation state: in a salt it's usually smaller, and in an alloy it also counts how the atoms share the space.", "Our own script averages the atoms' charges, and gives any maximum of the density on a bond between two like atoms of a non-metal or metalloid to those atoms.", "The values leave out spin–orbit coupling.", "The remaining notes are on the crystal's structure and ground state.", "The ground state's two gaps alone don't show whether spin–orbit coupling has inverted the bands.", "With spin–orbit coupling a gap in r²SCAN+rVV10 is usually too narrow, unless the bands are inverted, so it needn't be nearer the real one than the gap without."], "caution": "The crystal's structure or ground state is in some doubt; see the notes after the results.", "structure": {"cell": {"a": 12.947}, "sites": [["In", "4a", 0, 0, 0], ["In", "24g", 0.0008, 0.25, 0.25], ["Al", "4b", 0.5, 0.5, 0.5], ["Sb", "16e", 0.3792, 0.3792, 0.3792], ["Sb", "16e", 0.875, 0.875, 0.875]], "relaxed_in": "r²SCAN+rVV10", "starting_structure": "an ordered model of a disordered alloy, made by putting other elements into a structure from the Materials Project or the Crystallography Open Database and relaxing it with the learned potential PET-OMat"}, "values": {"mean_charges_e": {"In": 0.53, "Al": 1.74, "Sb": -0.68}, "charges_of_unlike_sites_e": {"Sb1": -0.83, "Sb2": -0.53}, "mean_basin_volumes_Å3": {"In": 27.3, "Al": 11.4, "Sb": 42.5}}, "ground_state": {"method": "r²SCAN+rVV10", "program": "our DFT code", "energy_above_hull_meV_per_atom": 5, "magnetic_order": "none"}, "notes_on_the_results": {"notes": ["The remaining notes are on the crystal's structure and ground state.", "In r²SCAN+rVV10, a gap as narrow as this crystal's is often half the real one, or less."]}, "run_times": {"this_property": ["Our DFT code, r²SCAN+rVV10 single point with Bader charges (16 atoms, 4×4×4 k-mesh): 23 s on 4 vCPUs (AMD EPYC)."]}}